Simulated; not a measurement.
{"formula": "CsBiBe2Cl8", "space_group": "R-3", "property": "refractive index and optical absorption", "method": {"name": "r²SCAN+rVV10 by independent particles, moved to HSE06's gap, without excitons, local fields, phonons or spin–orbit coupling", "program": "dft", "known_error": "In our tests on 54 crystals with direct gaps over 1.2 eV, it missed the refractive index measured below the gap by 3% on average, while Abbe numbers were about a quarter too high, and absorption near the edge was often only half the measured."}, "notes": ["If p, d or f levels of Bi form a band edge, spin–orbit coupling mixes them, which can brighten a weak or forbidden transition, though not one that parity forbids.", "The onsets share the error of HSE06's gap. In our tests on 56 compounds of Tl, Pb or Bi, HSE06 without spin–orbit coupling missed the measured gap by 0.5 eV on average, and was usually too wide.", "Coordinates of k are in the reciprocal axes of the conventional cell.", "The remaining notes are on the crystal's structure and ground state.", "Without spin–orbit coupling, the gap in r²SCAN+rVV10 of a compound of Pb, Bi or Po can be far wider than the real one, as it is in PbTe and Bi₂Te₃.", "With spin–orbit coupling a gap in r²SCAN+rVV10 is usually too narrow, so it needn't be nearer the real one than the gap without."], "caution": "Some of these results are doubtful; see the notes after them.", "structure": {"cell": {"a": 6.207, "c": 27.611}, "sites": [["Cs", "3a", 0, 0, 0], ["Bi", "3b", 0, 0, 0.5], ["Be", "6c", 0, 0, 0.2507], ["Cl", "6c", 0, 0, 0.3207], ["Cl", "18f", 0.0169, 0.3201, 0.7757]], "relaxed_in": "r²SCAN+rVV10", "starting_structure": "a calculated one from the Alexandria database"}, "values": {"refractive_index_at_long_wavelengths": 1.87, "electronic_permittivity": 3.5, "refractive_index_at_589_nm": 1.92, "refractive_index_at_589_nm_by_polarisation": {"across c": 1.91, "along c": 1.93}, "birefringence_at_long_wavelengths": 0.013, "birefringence_at_589_nm": 0.017, "abbe_number": 25, "onset_of_direct_absorption_at_1_per_μm_eV": 4.7, "onset_above_band_gap_eV": 0.06, "onset_of_direct_absorption_at_10_per_μm_eV": 4.72, "direct_absorption_at_589_nm_per_μm": 0, "efficiency_of_an_ideal_solar_cell_0.5_μm_thick_by_direct_absorption_percent": 0.0}, "ground_state": {"method": "r²SCAN+rVV10", "program": "dft", "energy_above_hull_meV_per_atom": 24, "magnetic_order": "none"}, "notes_on_the_results": {"notes": ["Every transition is moved up by 0.74 eV, which makes the least direct gap 4.70 eV, as in HSE06. The band gap in HSE06 is 4.64 eV, and without phonons nothing is absorbed between the two.", "The transition across r²SCAN+rVV10's least direct gap, at the zone-boundary point k = (0, 0, 1.5), is weak: its Kane energy 2|p|²/m is 0.67 eV, as a mean over polarisations (0.17 across c and 1.7 along c). Several states lie at each end, and the Kane energy is summed over those at one end. The first transition at that point whose mean Kane energy is 1 eV or more lies 0.50 eV higher. But absorption is strong just above that gap, so the transition across the least direct gap doesn't describe the edge.", "Up to 12 eV, the mean ε₂, smoothed by 0.1 eV, has peaks of 4.2 at 6.3 eV and 4.8 at 10.9 eV.", "Spin–orbit coupling, which is left out, narrows the least direct gap by 1.33 eV, and may move the onsets by as much.", "The remaining notes are on the crystal's structure and ground state.", "The crystal's relaxation moved far from the starting structure."]}, "run_times": {"this_property": ["HSE06 single point with band energies (12 atoms, 25 k-points, bands at 5 k-points): 9 s on 16 vCPUs (AMD EPYC).", "r²SCAN+rVV10 single point with independent-particle optics (12 atoms, 64 k-points, 98 bands, k·p interpolation between the k-points): 59 s on 4 vCPUs (Intel Xeon).", "r²SCAN+rVV10 single point with independent-particle optics (12 atoms, 64 k-points, 1 k-point for the optics, 29 empty bands): 30 s on 4 vCPUs (Intel Xeon).", "Together these used 8.3 vCPU-minutes."]}}